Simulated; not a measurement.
{"formula": "LaMoO4F", "space_group": "C2/m", "property": "refractive index and optical absorption", "method": {"name": "r²SCAN by independent particles, moved to HSE06's gap, without excitons, local fields, phonons or spin–orbit coupling", "program": "dft", "known_error": "In our tests on 54 crystals with direct gaps over 1.2 eV, it missed the refractive index measured below the gap by 3% on average, while Abbe numbers were about a quarter too high, and absorption near the edge was often only half the measured."}, "notes": ["r²SCAN misplaces the f levels of La, so the transitions from or to them are unreliable.", "The onsets share the error of HSE06's gap. In our tests on 35 oxides of early transition metals to which it gave over 4 eV, HSE06's gap was always wider than the measured one, mostly an edge of absorption, by 1.0 eV on average.", "Coordinates of k are in the reciprocal axes of the conventional cell.", "The remaining notes are on the crystal's structure and ground state.", "In a wide-gap oxide of Ti, V, Nb, Ta, Mo or W, the gap in r²SCAN is typically 0 to 15% below the measured edge of absorption, by our tests."], "structure": {"cell": {"a": 9.975, "b": 7.667, "c": 7.151, "beta": 107.74}, "sites": [["La", "4i", 0.2054, 0, 0.1101], ["Mo", "4i", 0.3501, 0, 0.7249], ["O", "4i", 0.2674, 0, 0.4719], ["O", "4i", 0.4671, 0, 0.2251], ["O", "8j", 0.2033, 0.3195, 0.157], ["F", "4i", 0.013, 0, 0.8248]], "relaxed_in": "r²SCAN", "starting_structure": "a calculated one from the Alexandria database"}, "values": {"refractive_index_at_long_wavelengths": 1.81, "electronic_permittivity": 3.26, "refractive_index_at_589_nm": 1.84, "refractive_index_at_589_nm_by_polarisation": {"along b": 1.79, "perpendicular to the bc plane": 1.85, "along c": 1.88}, "birefringence_at_long_wavelengths": 0.078, "birefringence_at_589_nm": 0.084, "abbe_number": 32, "onset_of_direct_absorption_at_1_per_μm_eV": 5.57, "onset_above_band_gap_eV": 0.25, "onset_of_direct_absorption_at_10_per_μm_eV": 5.82, "direct_absorption_at_589_nm_per_μm": 0, "efficiency_of_an_ideal_solar_cell_0.5_μm_thick_by_direct_absorption_percent": 0.0}, "ground_state": {"method": "r²SCAN", "program": "dft", "energy_above_hull_meV_per_atom": 29, "magnetic_order": "none"}, "notes_on_the_results": {"notes": ["Every transition is moved up by 1.09 eV, which makes the least direct gap 5.41 eV, as in HSE06. The band gap in HSE06 is 5.32 eV, and without phonons nothing is absorbed between the two.", "The transition across r²SCAN's least direct gap, at the zone-boundary point k = (0, 0, 0.5), is forbidden or nearly so: its Kane energy 2|p|²/m is under 0.01 eV. The first transition at that point whose mean Kane energy is 1 eV or more lies 0.35 eV higher.", "Some polarisation reaches 1 per μm at 5.45 eV, and at 5.69 eV all of them do, a spread of 0.24 eV. The first polarisation lies along b and the last at 17° from c, 90° apart.", "Up to 12 eV, the mean ε₂, smoothed, has peaks of 5.5 at 6.3 eV and 4.5 at 9.2 eV.", "The remaining notes are on the crystal's structure and ground state.", "Another structure of this formula, one built by analogy with a form of SmMoO₄F, in space group P2_1/c, lies 19 meV per atom below the crystal."]}, "run_times": {"this_property": ["HSE06 single point with band energies (14 atoms, 3×3×3 k-mesh, bands at 6 k-points): 23 s on 16 vCPUs (AMD EPYC).", "r²SCAN single point with independent-particle optics, 2 runs (14 atoms, 75 k-points): 26 s (1 k-point for the optics, 62 empty bands) and 6.0 min (86 empty bands) on 4 vCPUs (AMD EPYC).", "Together these used 32 vCPU-minutes."]}}